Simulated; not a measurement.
{"formula": "Fe9Ti7O24", "space_group": "P1", "property": "orbital make-up of the electronic states", "method": {"name": "r²SCAN+U (U = 2.5 eV on Fe and 1.4 eV on Ti), with Löwdin's projections of the states", "program": "our DFT code", "known_error": "In our tests on eleven compounds of Cr to Ni, VASP's U, which acts on other orbitals than our DFT code's, gave the d states 1 to 9 points more of the valence edge, in one made the lowest empty state another band's, and moved the d states' centre up by up to 0.4 eV and the anion's p down by up to 0.6 in the five where those were compared, while another choice of orbitals often changes a share by 10 to 60% of itself."}, "notes": ["Our DFT code projects the states on free atoms' orbitals, made orthogonal by Löwdin's method, and our own script averages over energy, so counts and shares are approximate.", "A shell's centre is the mean energy of the middle 80% of its filled states, over all its element's atoms, and its marks are the means around their 10% and 90% points. Its count includes its share of the bonds, so a formally empty shell has one too.", "What a shell has below the lowest energy that is counted, as in the 2s bands of N, O and F, is left out, so its count can be short.", "Energies are from the valence-band top, and states are counted down to −12 eV. A shell may have gaps between its marks, so its centre is a mean and needn't be a level. Weight in a distant band can pull a mark far out, and the centre too.", "The U lowers the filled states of the shell that it acts on and raises the empty ones, so these figures depend on its size.", "The shares of the highest filled and the lowest empty state are means over any states that are degenerate with them. Those within 0.3 eV can differ, since a flatter band nearby can outweigh that state.", "The rest of the states lies in shells that aren't named, such as most elements' outer s, or in no orbital, as between the atoms. Most metals' empty p shells aren't projected on, so their neighbours' counts and shares take in part of that weight.", "The remaining notes are on the crystal's structure and ground state.", "In our tests on oxides, the gap in r²SCAN with a U missed measured ones by 0.5 eV on average, and was about as often too wide as too narrow.", "r²SCAN+U can choose the wrong magnetic order, or give one to a crystal that really has none."], "caution": "The crystal's structure or ground state is in some doubt; see the notes after the results.", "values": {"filled_shells": {"Fe 3d": {"electrons_per_atom": 6.0, "centre_eV": -4.21, "lower_mark_eV": -7.6, "upper_mark_eV": -0.7}, "Ti 3d": {"electrons_per_atom": 1.9, "centre_eV": -4.88, "lower_mark_eV": -6.6, "upper_mark_eV": -2.3}, "O 2p": {"electrons_per_atom": 5.0, "centre_eV": -4.33, "lower_mark_eV": -6.5, "upper_mark_eV": -2.2}}, "shares_within_0.3_eV_of_the_valence_band_top_percent": {"Fe 3d": 87, "O 2p": 9, "Ti 3d": 3, "the rest": 1}, "shares_within_0.3_eV_of_the_conduction_band_bottom_percent": {"Fe 3d": 69, "Ti 3d": 23, "O 2p": 7, "the rest": 2}, "shares_of_the_highest_filled_state_percent": {"Fe 3d": 86, "O 2p": 11, "Ti 3d": 2, "the rest": 1}, "shares_of_the_lowest_empty_state_percent": {"Fe 3d": 54, "Ti 3d": 36, "O 2p": 7, "the rest": 2}, "other_spins_edge_below_the_valence_band_top_eV": 0.09, "other_spins_edge_above_the_conduction_band_bottom_eV": 0.4, "top_and_bottom_have_opposite_spins": true}, "structure": {"cell": {"a": 5.103, "b": 5.52, "c": 15.081, "alpha": 83.64, "beta": 90.34, "gamma": 90.99}, "sites": [["Fe", "1a", 0, 0, 0], ["Fe", "1a", -0.0025, 0.0003, 0.7459], ["Fe", "1a", 0.0043, 0.5833, 0.6465], ["Fe", "1a", 0.0154, 0.5729, 0.1464], ["Fe", "1a", 0.0041, 0.0045, 0.4989], ["Fe", "1a", 0.5017, 0.0822, 0.3927], ["Fe", "1a", 0.499, 0.5048, 0.7502], ["Fe", "1a", 0.5083, 0.5019, 0.2486], ["Fe", "1a", 0.5194, 0.5035, 1.0026], ["Ti", "1a", 0.0105, 0.5752, 0.8967], ["Ti", "1a", 0.0031, -0.0066, 0.249], ["Ti", "1a", 0.0034, 0.5851, 0.3949], ["Ti", "1a", 0.5044, 0.0835, 0.145], ["Ti", "1a", 0.5012, 0.5034, 0.4989], ["Ti", "1a", 0.513, 0.0794, 0.8931], ["Ti", "1a", 0.51, 0.0886, 0.6429], ["O", "1a", 0.1401, 0.6417, 0.2804], ["O", "1a", 0.1475, 0.641, 0.7829], ["O", "1a", 0.1794, 0.9388, 0.1259], ["O", "1a", 0.1764, 0.9468, 0.6283], ["O", "1a", 0.1898, 0.3109, 0.4449], ["O", "1a", 0.2011, 0.3016, 0.9417], ["O", "1a", 0.306, 0.7679, 0.4509], ["O", "1a", 0.3294, 0.7934, 0.9425], ["O", "1a", 0.3424, 0.1259, 0.2683], ["O", "1a", 0.3515, 0.1281, 0.7805], ["O", "1a", 0.3832, 0.436, 0.1201], ["O", "1a", 0.3682, 0.4366, 0.6149], ["O", "1a", 0.6304, 0.1355, 0.0243], ["O", "1a", 0.6322, 0.1438, 0.5266], ["O", "1a", 0.667, 0.4522, 0.3749], ["O", "1a", 0.6818, 0.4283, 0.8771], ["O", "1a", 0.6948, 0.8175, 0.6928], ["O", "1a", 0.7043, 0.8172, 0.1917], ["O", "1a", 0.8044, 0.2872, 0.6989], ["O", "1a", 0.8236, 0.2701, 0.198], ["O", "1a", 0.8306, 0.9404, 0.8671], ["O", "1a", 0.8326, 0.6435, 0.5169], ["O", "1a", 0.8666, 0.6416, 0.0161], ["O", "1a", 0.869, 0.9399, 0.3636]], "relaxed_in": "r²SCAN+U (U = 2.5 eV on Fe and 1.4 eV on Ti)", "starting_structure": "a calculated one from the Materials Project"}, "ground_state": {"method": "r²SCAN+U", "program": "our DFT code", "energy_above_hull_meV_per_atom": 15, "magnetic_order": "ferrimagnetic", "kind_of_order_is_decided_in_this_method": false}, "notes_on_the_results": {"notes": ["The remaining notes are on the crystal's structure and ground state.", "Another structure of this formula, one from the Materials Project in space group P1 too but with its atoms arranged differently, lies 6 meV per atom below the crystal.", "The magnetic order is undecided, since the lowest states are too close to rank with confidence.", "The electrons with a U may settle in several states, and this is the lowest that a search found in this cell."]}, "run_times": {"this_property": ["Our DFT code, r²SCAN+U single point with density of states (40 atoms, 75 k-points, 440-point k-mesh for the density of states, spin-polarised): 15 min on 16 vCPUs (AMD EPYC)."]}}